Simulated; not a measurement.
{"material": "Ni₃Sn", "family": "compounds of solder joints and wire bonds", "design": {"compound": "Ni3Sn", "pad": "Ni", "solder": "Sn"}, "formula": "Ni3Sn", "started_from": "a measured structure of the plain compound (Lyubimtsev et al., Journal of Alloys and Compounds 340, 167, 2002; Crystallography Open Database 1534846)", "space_group_of_that_start": "P6_3/mmc", "method": "r²SCAN, at 0 K, with the cell and atoms relaxed and without spin–orbit coupling", "check_against_measurements": {"summary": "For plain compounds the change of volume passed its check against diffraction, where differences between two missed by 1.6 percentage points (root mean square, 106 crystals), or 2.1 for those of Fe and Co (19). Differences in the heat missed calorimetry's by 11 kJ for each mole of atoms on 44 crystals, and by 9 on 8 of Fe and Co. Young's modulus was compared with measurements on 15, one of them calculated in another structure, while Fe₃Al, tried later, gave no value. The energy above rivals is unchecked.", "properties": {"change of volume": {"bar": "met", "least_change_taken_as_resolved": "2.2 percentage points"}, "heat of reaction": {"bar": "missed, with an error in a change of 11 kJ for each mole of atoms, against a bar of 8 and 27 for predicting no change", "least_change_taken_as_resolved": "11.1 kJ/mol of atoms"}, "Young's modulus": {"bar": "missed, with an error in a ratio of a factor of 1.33, against a bar of 1.22 and 1.58 for predicting no change", "least_change_taken_as_resolved": "34%"}}}, "warnings": "The compound is in the lowest of the ordered structures that were tried, which isn't always the one that is known, and it may form only when hot or under pressure. Most measured compounds of Cu, Ni, Fe and Co give out more heat than is calculated, so a positive heat needn't mean that one doesn't form. The rivals are the elements and a list of binary compounds, calculated in the same way, with no solid solutions or ternary compounds. Phonons aren't tested.", "volume_change_on_forming_from_the_solid_elements_percent": -15.25, "heat_of_formation_kJ_per_mole_of_atoms": -15.3, "energy_above_its_rivals_kJ_per_mole_of_atoms": 0.73, "rivals_lowest_mixture_by_shares_of_the_atoms": {"Ni": 0.375, "Ni3Sn2": 0.625}, "largest_move_of_an_atom_on_relaxing_angstrom": 0.01, "largest_strain_of_the_cells_shape_percent": 0.0, "passes_the_test_of_stability": true, "test_of_stability": "On relaxing, no atom moves by over 0.6 Å and the cell's shape strains by at most 12%. The crystal also lies at most 5 kJ for each mole of atoms above its rivals, or, if the compound without additives already lies above its own rivals, at most 5 kJ more than that.", "volume_cubic_angstrom_per_atom": 12.525, "density_g_per_cm3": 9.77, "structure_before_relaxing": {"cell_angstrom": [[5.295, 0.0, 0.0], [-2.6475, 4.5856, 0.0], [0.0, 0.0, 4.247]], "symbols": ["Ni", "Ni", "Ni", "Ni", "Ni", "Ni", "Sn", "Sn"], "fractional_positions": [[0.8392, 0.6784, 0.25], [0.1608, 0.3216, 0.75], [0.1608, 0.8392, 0.75], [0.8392, 0.1608, 0.25], [0.3216, 0.1608, 0.25], [0.6784, 0.8392, 0.75], [0.33333, 0.66667, 0.25], [0.66667, 0.33333, 0.75]]}, "structure_after_relaxing": {"cell_angstrom": [[5.2453, 0.0, 0.0], [-2.6227, 4.5426, 0.0], [0.0, 0.0, 4.2054]], "symbols": ["Ni", "Ni", "Ni", "Ni", "Ni", "Ni", "Sn", "Sn"], "fractional_positions": [[0.84049, 0.68099, 0.25], [0.15951, 0.31901, 0.75], [0.15951, 0.84049, 0.75], [0.84049, 0.15951, 0.25], [0.31901, 0.15951, 0.25], [0.68099, 0.84049, 0.75], [0.33333, 0.66667, 0.25], [0.66667, 0.33333, 0.75]]}, "hill_moduli_GPa": {"young": 198.4, "bulk": 186.6, "shear": 75.0}, "elastic_constants_in_the_relaxed_structures_axes_GPa": [[298.6, 132.4, 122.0, 0.0, 0.0, -0.0], [132.4, 298.6, 122.0, 0.0, -0.0, -0.0], [122.0, 122.0, 329.9, 0.0, -0.0, -0.0], [0.0, 0.0, 0.0, 58.5, -0.0, 0.0], [0.0, -0.0, -0.0, -0.0, 58.5, -0.0], [-0.0, -0.0, -0.0, 0.0, -0.0, 83.1]], "elasticity": "Voigt order xx, yy, zz, yz, xz, xy, with engineering shears, from stresses under strains of about 1% with the atoms relaxed. The moduli are Hill's means for random grains.", "run_times": ["r²SCAN relaxation of the cell, 2 runs (8 atoms): 19 to 40 s each on 16 vCPUs (AMD EPYC).", "r²SCAN relaxation in a strained cell, 5 runs (8 atoms): 42 to 283 s each on 16 vCPUs (AMD EPYC).", "r²SCAN bands in the DFT code (8 atoms): 19 s on 16 vCPUs (AMD EPYC)."]}